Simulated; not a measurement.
{"formula": "Mg5In2", "space_group": "Cmcm", "property": "relaxed structure and formation energy", "method": {"name": "r²SCAN", "program": "dft", "known_error": "On alloys and other crystals with few anions or none in our tests, it missed measured formation enthalpies by 0.05 eV per atom and volumes by 1.5% on average. Its competing phases and elements may have used any of our builds. Put on one zero, their energies agreed within 0.13 meV per atom in nine of ten, but about one magnetic run in fifty ended in another state."}, "notes": ["A learned potential took the relaxation's first steps, and DFT finished it. No distortion of lower symmetry was looked for, except any that an order of spins or orbitals brings, so the crystal may be unstable against one.", "The hull is built from a list of measured and predicted phases of these elements, in the same method. Most of those were relaxed by a learned potential and then loosely by DFT, which in a few left the potential's cell as it was.", "The states at the Fermi level are averaged over about 0.1 eV.", "A label such as Mg1 counts that element's sites, in the structure's order.", "The formation energy is relative to hcp Mg and tetragonal In."], "caution": "Some of these results are doubtful; see the notes after them.", "structure": {"cell": {"a": 3.357, "b": 38.35, "c": 4.94}, "sites": [["Mg", "4c", 0, 0.0242, 0.25], ["Mg", "4c", 0, 0.2392, 0.25], ["Mg", "4c", 0, 0.4544, 0.25], ["Mg", "4c", 0, 0.6676, 0.25], ["Mg", "4c", 0, 0.882, 0.25], ["In", "4c", 0, 0.5911, 0.25], ["In", "4c", 0, 0.8058, 0.25]], "relaxed_in": "r²SCAN", "before_relaxation": {"source": "a calculated one from the Alexandria database", "space_group": "Cmcm", "cell": {"a": 4.257, "b": 34.997, "c": 4.534}, "sites": [["Mg", "4c", 0, 0.0322, 0.25], ["Mg", "4c", 0, 0.2485, 0.25], ["Mg", "4c", 0, 0.4655, 0.25], ["Mg", "4c", 0, 0.6771, 0.25], ["Mg", "4c", 0, 0.8938, 0.25], ["In", "4c", 0, 0.5933, 0.25], ["In", "4c", 0, 0.8103, 0.25]]}}, "values": {"formation_energy_eV_per_atom": -0.097, "energy_above_hull_meV_per_atom": 22, "cohesive_energy_eV_per_atom": 2.0, "band_gap_eV": 0.0, "states_at_fermi_level_per_eV_per_atom": 0.36, "unenhanced_sommerfeld_coefficient_mJ_per_K2_per_mol_of_atoms": 0.85, "density_g_per_cm3": 3.67, "volume_Å3_per_atom": 22.71, "magnetic_order": "none", "dimensions_of_bonding": 3, "is_polar": false, "nearest_neighbours_Å": {"Mg–In": 2.92}, "neighbours": {"Mg1": "2 In at 3.07 Å and 10 Mg at 3.09 to 3.36 Å [anticuboctahedron]", "Mg2": "4 In (2 at 3.01 and 2 at 3.06 Å) and 8 Mg (4 at 3.10, 2 at 3.22 and 2 at 3.36 Å) [anticuboctahedron]", "Mg3": "2 In at 3.02 Å and 10 Mg at 3.10 to 3.36 Å [anticuboctahedron]", "Mg4 and Mg5": "5 In at 2.92 to 3.16 Å and 8 Mg at 3.22 to 3.54 Å", "In1 and In2": "9 Mg at 2.92 to 3.16 Å and 2 In at 3.36 Å"}, "lowest_mixture_of_other_formulas": [{"formula": "Mg3In", "space_group": "Pm-3m", "share_of_atoms": 0.571, "formation_energy_eV_per_atom": -0.111, "structure_is_from": "the Materials Project"}, {"formula": "Mg2In", "space_group": "P-62m", "share_of_atoms": 0.429, "formation_energy_eV_per_atom": -0.13, "structure_is_from": "the Materials Project"}], "energy_above_that_mixture_meV_per_atom": 22}, "notes_on_the_results": {"notes": ["The crystal's relaxation moved far from the starting structure.", "Another structure of this formula, one from the Materials Project in space group Ibam, lies 22 meV per atom below the crystal. That structure has a formation energy of −0.119 eV per atom and 22.9 Å³ per atom, and is listed with 14 atoms in its primitive cell. On its own mesh of k-points, that structure's gap is zero in r²SCAN. The Materials Project or the COD lists a sample in that space group.", "No moments survive from a start with parallel spins."]}, "run_times": {"relaxation_and_ground_state": ["The learned potential PET-MAD, first guess at the structure, which DFT may not use (14 atoms): 11 s on 4 vCPUs (AMD EPYC).", "r²SCAN single point, 2 runs (14 atoms): 10 s (120 k-points, light settings) and 23 s (60 k-points, spin-polarised) on 4 vCPUs (AMD EPYC).", "r²SCAN single point, 2 runs (14 atoms): 6 s (120 k-points, spin-polarised, light settings) and 7 s (450 k-points) on 16 vCPUs (AMD EPYC).", "r²SCAN relaxation, 3 runs (14 atoms): from 19 s (140 k-points, 15 steps) to 73 s (450 k-points, 5 steps) on 16 vCPUs, summing to 1.9 min.", "r²SCAN single point with band energies (14 atoms, 150 k-points, bands at 207 k-points): 21 s on 16 vCPUs (Intel Xeon).", "Together these used 42 vCPU-minutes."]}}